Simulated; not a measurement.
{"material": "amorphous Si₃₈Se₄₁Te₂₁", "family": "infrared chalcogenide glasses", "design": {"base": "Se", "second": "Si", "second_percent": 38, "third": "Te", "third_percent": 21, "fourth": null, "fourth_percent": 0}, "nominal_atomic_percent": {"Se": 41.0, "Si": 38.0, "Te": 21.0}, "method": "One cell of this glass, which learned potentials quenched from the melt and DFT then relaxed. One cell's values scatter about the glass's. The melts were cooled under a load, which was chosen to bring six trial glasses near their measured densities. So fast a quench leaves more disorder than a real glass has, and the composition may really crystallise or unmix. VASP then calculated the cells in r²SCAN+rVV10 at one k-point, without spin. A cell counts as relaxed if no force is over 0.15 eV/Å. A learned potential proposes how the ions follow a strain or a field, and directions in which it slides are pinned. That can leave one cell's modulus a fifth too high. The moduli are Voigt's averages, an upper bound. Neighbours are counted within 0.4 Å of the sum of their covalent radii but not across four-membered rings, and their means are over the atoms. The mean bond length averages each kind of bond's median. The formation energy is from the elements' crystals and molecules, whose runs had their own cutoff and k-meshes, with no correction. The electrons' responses are plain r²SCAN's. The spectrum is of independent electrons on a finer mesh, with the empty bands raised by HSE06's shift. Tauc's line is fitted where α is 100,000 to 400,000 per cm. The index is at 1550 nm, from that spectrum alone. The index leaves out the defects' absorption, below the Tauc gap or under 0.25 eV in r²SCAN. A nearly gapless cell's index can be a fifth from the others'.", "check_against_measurements": {"summary": "Against measurements on chalcogenide films and glasses, this method's mean error, and its root-mean-square error in a change, were: density 3% low and 4% (32 cases, and 1 with no value); Young's modulus 14% low and 20% (32 cases); index 7% high and 11% (18 cases); dielectric constant κ 4% high and 24% (8 cases, and 2 with no value); Tauc gap 22% low and 29% (27 cases). Over amorphous materials of all sorts, they were 1% high and 2% for 50 bond lengths, and 1% high and 13% for 53 coordination numbers. Between like materials the Tauc gap did no better than predicting no change. There were too few cases to judge dielectric constant κ. No formation energy or thermal conductivity was compared.", "properties": {"density": {"bar": "met", "least_change_taken_as_resolved": "10%"}, "Young's modulus": {"bar": "missed, with an error in a change of 20%, against a bar of 13% and 44% for predicting no change", "least_change_taken_as_resolved": "22%"}, "refractive index": {"bar": "missed, with an error in a change of 11%, against a bar of 3.5% and 22% for predicting no change", "least_change_taken_as_resolved": "13%"}, "mean bond length": {"bar": "missed, with an error in a change of 2.7% among films, against a bar of 2% and 22% for predicting no change", "least_change_taken_as_resolved": "4%"}, "mean coordination number": {"bar": "missed, with an error in a change of 13% (15% among films), against a bar of 10% and 69% for predicting no change", "least_change_taken_as_resolved": "17%"}}, "failed": {"Tauc gap, between like materials": "an error in a change of 29%, against a bar of 9% and 24% for predicting no change"}}, "atoms_in_the_cell": {"Se": 41, "Si": 38, "Te": 21}, "density_g_per_cm3": 3.542, "youngs_modulus_gpa": 13.331, "mean_coordination": 2.76, "mean_bond_length_angstrom": 2.368, "formation_energy_ev_per_atom": -0.223, "static_dielectric_constant": 6.982, "refractive_index": 2.361, "tauc_gap_ev": 1.84, "bulk_modulus_gpa": 9.836, "shear_modulus_gpa": 5.232, "electronic_dielectric_constant": 5.428, "hse06_gap_between_levels_at_gamma_ev": 1.521, "failures": [], "structure_from_the_learned_potential": {"cubic_cell_side_angstrom": 14.898, "positions_angstrom": {"Se": [[5.62, 2.359, 11.999], [11.305, 1.139, 14.486], [5.759, 10.318, 10.884], [1.697, 10.133, 4.445], [13.983, 14.787, 7.511], [3.019, 2.37, 5.76], [3.174, 4.805, 2.966], [4.051, 6.235, 14.156], [7.792, 7.344, 13.991], [10.382, 14.36, 6.608], [11.891, 3.251, 2.283], [9.427, 6.287, 2.924], [10.286, 12.757, 1.773], [5.684, 14.628, 5.106], [11.86, 3.763, 8.021], [0.994, 4.041, 7.876], [12.185, 12.449, 13.377], [7.525, 0.488, 14.722], [9.595, 3.107, 5.407], [8.536, 3.93, 0.623], [3.162, 0.983, 14.382], [5.826, 6.51, 10.633], [5.677, 1.289, 8.199], [3.329, 12.471, 1.899], [6.08, 9.086, 7.675], [2.83, 8.55, 1.781], [2.475, 4.532, 11.211], [13.277, 9.937, 4.529], [5.268, 13.792, 12.096], [13.377, 0.338, 11.404], [0.075, 2.963, 3.941], [13.924, 5.234, 10.918], [14.691, 14.534, 0.081], [11.346, 5.684, 14.48], [2.036, 13.808, 5.012], [8.046, 9.709, 1.973], [0.936, 7.437, 13.221], [0.011, 10.856, 1.052], [13.051, 8.702, 10.711], [6.174, 3.624, 5.01], [8.893, 4.395, 11.955]], "Si": [[11.802, 2.759, 5.971], [0.37, 3.799, 12.098], [3.188, 6.778, 12.0], [10.442, 4.821, 1.526], [5.663, 14.048, 7.332], [13.057, 6.267, 4.444], [13.758, 12.64, 6.587], [10.116, 12.642, 14.371], [0.343, 8.8, 11.375], [0.953, 1.339, 14.012], [10.934, 7.297, 4.333], [11.047, 9.697, 4.129], [1.242, 5.699, 6.211], [14.783, 13.13, 4.515], [3.967, 0.77, 12.224], [12.902, 3.911, 4.259], [3.999, 4.317, 5.053], [11.434, 12.362, 7.069], [12.872, 14.622, 13.583], [10.184, 10.507, 2.126], [14.842, 11.106, 3.335], [6.642, 8.502, 9.83], [9.894, 4.582, 7.139], [6.85, 0.494, 12.526], [5.75, 11.114, 8.711], [1.103, 5.005, 3.906], [5.213, 1.782, 6.012], [8.956, 9.134, 14.845], [2.932, 8.156, 14.47], [0.425, 1.476, 11.751], [12.351, 0.478, 6.025], [13.589, 10.829, 9.908], [3.138, 11.917, 4.162], [9.513, 14.804, 13.761], [9.138, 5.487, 13.948], [0.931, 5.445, 9.649], [8.061, 5.864, 10.416], [2.334, 10.672, 1.017]], "Te": [[0.084, 10.844, 7.795], [2.306, 0.645, 10.329], [9.827, 10.622, 6.136], [7.599, 12.779, 8.309], [13.068, 14.769, 3.658], [14.704, 6.729, 2.602], [3.401, 10.456, 13.617], [1.66, 7.848, 9.339], [5.3, 11.129, 4.901], [7.803, 4.291, 8.489], [3.765, 12.574, 8.186], [11.422, 9.108, 0.434], [8.535, 11.057, 13.237], [0.127, 3.7, 14.576], [14.096, 7.104, 6.623], [0.579, 11.274, 11.612], [9.005, 0.129, 11.313], [9.987, 7.077, 6.668], [9.116, 8.123, 10.211], [3.655, 6.419, 6.456], [11.425, 12.099, 9.627]]}}, "structure_relaxed_by_dft": {"cubic_cell_side_angstrom": 14.849, "positions_angstrom": {"Se": [[5.697, 2.381, 11.948], [11.371, 1.071, 14.414], [5.647, 10.251, 10.89], [1.734, 10.087, 4.425], [13.992, 14.78, 7.492], [3.009, 2.34, 5.618], [3.187, 4.775, 2.848], [4.038, 6.177, 14.111], [7.72, 7.333, 13.953], [10.351, 14.403, 6.684], [11.706, 3.163, 2.305], [9.336, 6.264, 3.008], [10.311, 12.714, 1.744], [5.653, 14.531, 5.115], [11.918, 3.813, 7.987], [1.1, 4.01, 7.822], [12.243, 12.305, 13.362], [7.608, 0.462, 14.658], [9.616, 3.186, 5.385], [8.412, 3.939, 0.673], [3.17, 1.451, 14.278], [5.732, 6.385, 10.589], [5.597, 1.31, 8.188], [3.359, 12.435, 1.894], [5.909, 9.036, 7.649], [2.869, 8.521, 1.791], [2.413, 4.48, 11.178], [13.256, 9.791, 4.467], [5.199, 13.784, 12.179], [13.394, 0.23, 11.347], [0.07, 2.964, 3.76], [13.835, 5.248, 10.815], [14.773, 14.448, 0.07], [11.248, 5.657, 14.482], [2.041, 13.769, 4.981], [8.004, 9.729, 1.966], [0.94, 7.409, 13.172], [0.018, 10.833, 1.073], [12.999, 8.697, 10.719], [6.191, 3.576, 4.945], [8.868, 4.382, 11.934]], "Si": [[11.817, 2.803, 5.943], [0.268, 3.8, 12.027], [3.136, 6.72, 11.965], [10.322, 4.809, 1.58], [5.58, 14.007, 7.36], [12.997, 6.246, 4.385], [13.706, 12.626, 6.602], [10.152, 12.562, 14.302], [0.345, 8.784, 11.339], [0.922, 1.408, 13.973], [10.886, 7.292, 4.35], [11.011, 9.692, 4.147], [1.266, 5.64, 6.127], [14.746, 13.062, 4.542], [3.98, 0.868, 12.192], [12.858, 3.896, 4.172], [4.018, 4.277, 4.933], [11.387, 12.38, 7.069], [12.93, 14.481, 13.538], [10.166, 10.472, 2.135], [14.798, 11.057, 3.354], [6.476, 8.427, 9.802], [9.928, 4.623, 7.145], [6.866, 0.479, 12.49], [5.633, 11.057, 8.721], [1.125, 4.992, 3.813], [5.193, 1.756, 5.972], [8.927, 9.076, 14.821], [2.945, 8.108, 14.437], [0.412, 1.481, 11.71], [12.327, 0.519, 6.037], [13.534, 10.815, 9.887], [3.182, 11.869, 4.161], [9.57, 14.716, 13.668], [9.045, 5.463, 13.936], [0.93, 5.447, 9.575], [7.981, 5.799, 10.386], [2.338, 10.647, 1.033]], "Te": [[0.008, 10.745, 7.737], [2.303, 0.655, 10.316], [9.739, 10.713, 6.079], [7.498, 12.705, 8.33], [13.01, 14.67, 3.677], [14.665, 6.765, 2.58], [3.379, 10.429, 13.571], [1.688, 7.844, 9.299], [5.342, 11.078, 4.887], [7.885, 4.156, 8.496], [3.685, 12.555, 8.251], [11.388, 8.976, 0.498], [8.581, 10.969, 13.158], [14.806, 3.717, 14.506], [14.056, 7.016, 6.576], [0.596, 11.267, 11.579], [8.996, 0.091, 11.229], [9.992, 7.129, 6.716], [8.967, 8.085, 10.176], [3.673, 6.386, 6.337], [11.394, 12.113, 9.629]]}}, "run_times": ["melt and quench on a learned NEP in LAMMPS, and an anneal on PET-MAD-S 1.6, 6 runs (100 atoms): 1,104 to 1,210 s each on 4 vCPUs (AMD EPYC).", "r²SCAN+rVV10 relaxation in VASP, 6 runs (100 atoms): 585 to 929 s each on 16 vCPUs (AMD EPYC).", "r²SCAN response to a field in VASP, 4 runs (100 atoms): 1,838 to 2,712 s each on 16 vCPUs (AMD EPYC).", "r²SCAN+rVV10 force constants in VASP, 4 runs (100 atoms): 522 to 1,247 s each on 16 vCPUs (AMD EPYC, Intel Xeon).", "r²SCAN+rVV10 elastic constants in VASP, 6 runs (100 atoms): 1,050 to 1,502 s each on 16 vCPUs (AMD EPYC).", "HSE06 levels in VASP, 4 runs (100 atoms): 178 to 212 s each on 16 vCPUs (AMD EPYC).", "r²SCAN optical spectrum in VASP, 4 runs (100 atoms): 580 to 805 s each on 16 vCPUs (AMD EPYC)."]}